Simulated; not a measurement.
{"series": "On β-ZrF₄(100) with one added ZrF₄ unit, one Zr atom takes one CH₃ after another", "what_changes": "their number", "about": "These values are gathered from the members' own records, and the series may have further members that aren't given here. A pair of members is compared in the methods that have both. The methods disagree on it if two put it in opposite orders, each by more than any stated margin, and it's otherwise too close to tell if one is within that margin. Signs are counted likewise. A percentage is null where the mean size is within the margin. Agreement between methods doesn't show that they're right.", "quantities": [{"quantity": "the energy to take up the last ligand from its acid, in eV", "methods_and_checks": ["A model of a step in thermal atomic layer etching. Materials and reagents are varied systematically, so this pair needn't be a known or workable etch. Each value is the energy of its equation's right side less the left, so a large positive one is a very unfavourable step. What isn't in square brackets is a gas. Each gas is the one written molecule, though some would condense or form dimers, as those of Al and Ga do strongly. Plane-wave PAW DFT, with no zero-point terms. Learned potentials proposed the structures, r²SCAN+rVV10 converged them, and any other method is a single point on those. RPBE has no dispersion term, so can put a state that dispersion binds, as it does a large adsorbed molecule, far too high. This sort missed our check against the temperatures at which chlorosilanes and TiCl₄ begin to etch fluoride powders, which tests only an order. Over 17 cases, the energy of an atom's whole removal from one flat face in r²SCAN+rVV10 put 28 of 38 like pairs (74%) in the measured order, where the mark was 75% and chance gives 50%. Those cases rest on seven slabs, and no other ligand or sort of surface was tested. With two or more ligands on the atom, one search alone can miss a far lower form. "], "members": [{"member": "1", "note": "[surface] + CH₄ → [Zr with 1 CH₃] + HF. It starts from a rebuilt surface, 0.06 eV below the prepared one in r²SCAN+rVV10, in which the Zr atom has 6 F as neighbours. HSE06-D3(BJ), rev-vdW-DF2 and above all RPBE put the prepared surface below the rebuilt one, which shifts their values wherever only one side is rebuilt.", "r²SCAN+rVV10": 2.47, "HSE06-D3(BJ)": 2.14, "rev-vdW-DF2": 2.24, "ωB97M-V": 2.45}, {"member": "2", "note": "[Zr with 1 CH₃] + CH₄ → [Zr with 2 CH₃] + HF. It starts from a rebuilt surface, 0.06 eV below the prepared one in r²SCAN+rVV10, in which the Zr atom has 6 F as neighbours. HSE06-D3(BJ), rev-vdW-DF2 and above all RPBE put the prepared surface below the rebuilt one, which shifts their values wherever only one side is rebuilt. With 2 CH₃, a form with a ligand on a neighbouring atom may lie lower.", "r²SCAN+rVV10": 2.42, "HSE06-D3(BJ)": 2.45, "rev-vdW-DF2": 2.5, "ωB97M-V": 2.35}, {"member": "3", "note": "[Zr with 2 CH₃] + CH₄ → [Zr with 3 CH₃] + HF. It starts from a rebuilt surface, 0.06 eV below the prepared one in r²SCAN+rVV10, in which the Zr atom has 6 F as neighbours. HSE06-D3(BJ), rev-vdW-DF2 and above all RPBE put the prepared surface below the rebuilt one, which shifts their values wherever only one side is rebuilt. With 2 CH₃, a form with a ligand on a neighbouring atom may lie lower. With 3 CH₃, a form with a ligand on a neighbouring atom may lie lower.", "r²SCAN+rVV10": 2.9, "HSE06-D3(BJ)": 2.38, "rev-vdW-DF2": 2.47, "RPBE": 1.5, "ωB97M-V": 2.88}, {"member": "4", "note": "[Zr with 3 CH₃] + CH₄ → [Zr with 4 CH₃] + HF. It starts from a rebuilt surface, 0.06 eV below the prepared one in r²SCAN+rVV10, in which the Zr atom has 6 F as neighbours. HSE06-D3(BJ), rev-vdW-DF2 and above all RPBE put the prepared surface below the rebuilt one, which shifts their values wherever only one side is rebuilt. With 3 CH₃, a form with a ligand on a neighbouring atom may lie lower. With 4 CH₃, a form with a ligand on a neighbouring atom may lie lower. With 4 CH₃, the Zr atom has moved 2.1 Å from its place in the rebuilt surface.", "r²SCAN+rVV10": 2.78, "HSE06-D3(BJ)": 2.78, "rev-vdW-DF2": 2.84, "ωB97M-V": 2.8}]}, {"quantity": "the energy for the atom to leave with its ligands, in eV", "methods_and_checks": ["A model of a step in thermal atomic layer etching. Materials and reagents are varied systematically, so this pair needn't be a known or workable etch. Each value is the energy of its equation's right side less the left, so a large positive one is a very unfavourable step. What isn't in square brackets is a gas. Each gas is the one written molecule, though some would condense or form dimers, as those of Al and Ga do strongly. Plane-wave PAW DFT, with no zero-point terms. Learned potentials proposed the structures, r²SCAN+rVV10 converged them, and any other method is a single point on those. RPBE has no dispersion term, so can put a state that dispersion binds, as it does a large adsorbed molecule, far too high. This sort missed our check against the temperatures at which chlorosilanes and TiCl₄ begin to etch fluoride powders, which tests only an order. Over 17 cases, the energy of an atom's whole removal from one flat face in r²SCAN+rVV10 put 28 of 38 like pairs (74%) in the measured order, where the mark was 75% and chance gives 50%. Those cases rest on seven slabs, and no other ligand or sort of surface was tested. With two or more ligands on the atom, one search alone can miss a far lower form. "], "members": [{"member": "1", "note": "[Zr with 1 CH₃] → [vacancy] + ZrF₃(CH₃). It starts from a rebuilt surface, 0.06 eV below the prepared one in r²SCAN+rVV10, in which the Zr atom has 6 F as neighbours. HSE06-D3(BJ), rev-vdW-DF2 and above all RPBE put the prepared surface below the rebuilt one, which shifts their values wherever only one side is rebuilt.", "r²SCAN+rVV10": 2.01, "HSE06-D3(BJ)": 1.65, "rev-vdW-DF2": 1.3, "RPBE": -0.28, "ωB97M-V": 1.99}, {"member": "2", "note": "[Zr with 2 CH₃] → [vacancy] + ZrF₂(CH₃)₂. It starts from a rebuilt surface, 0.06 eV below the prepared one in r²SCAN+rVV10, in which the Zr atom has 6 F as neighbours. HSE06-D3(BJ), rev-vdW-DF2 and above all RPBE put the prepared surface below the rebuilt one, which shifts their values wherever only one side is rebuilt. With 2 CH₃, a form with a ligand on a neighbouring atom may lie lower.", "r²SCAN+rVV10": 2.08, "HSE06-D3(BJ)": 1.57, "rev-vdW-DF2": 1.24, "RPBE": -0.85, "ωB97M-V": 2.08}, {"member": "3", "note": "[Zr with 3 CH₃] → [vacancy] + ZrF(CH₃)₃. It starts from a rebuilt surface, 0.06 eV below the prepared one in r²SCAN+rVV10, in which the Zr atom has 6 F as neighbours. HSE06-D3(BJ), rev-vdW-DF2 and above all RPBE put the prepared surface below the rebuilt one, which shifts their values wherever only one side is rebuilt. With 3 CH₃, a form with a ligand on a neighbouring atom may lie lower.", "r²SCAN+rVV10": 1.74, "HSE06-D3(BJ)": 1.63, "rev-vdW-DF2": 1.29, "RPBE": 0.16, "ωB97M-V": 1.72}, {"member": "4", "note": "[Zr with 4 CH₃] → [vacancy] + Zr(CH₃)₄. It starts from a rebuilt surface, 0.06 eV below the prepared one in r²SCAN+rVV10, in which the Zr atom has 6 F as neighbours. HSE06-D3(BJ), rev-vdW-DF2 and above all RPBE put the prepared surface below the rebuilt one, which shifts their values wherever only one side is rebuilt. With 4 CH₃, a form with a ligand on a neighbouring atom may lie lower. With 4 CH₃, the Zr atom has moved 2.1 Å from its place in the rebuilt surface.", "r²SCAN+rVV10": 1.53, "HSE06-D3(BJ)": 1.31, "rev-vdW-DF2": 0.98, "ωB97M-V": 1.47}]}, {"quantity": "the energy of the whole removal from this site, in eV", "methods_and_checks": ["A model of a step in thermal atomic layer etching. Materials and reagents are varied systematically, so this pair needn't be a known or workable etch. Each value is the energy of its equation's right side less the left, so a large positive one is a very unfavourable step. What isn't in square brackets is a gas. Each gas is the one written molecule, though some would condense or form dimers, as those of Al and Ga do strongly. Plane-wave PAW DFT, with no zero-point terms. Learned potentials proposed the structures, r²SCAN+rVV10 converged them, and any other method is a single point on those. RPBE has no dispersion term, so can put a state that dispersion binds, as it does a large adsorbed molecule, far too high. This sort missed our check against the temperatures at which chlorosilanes and TiCl₄ begin to etch fluoride powders, which tests only an order. Over 17 cases, the energy of an atom's whole removal from one flat face in r²SCAN+rVV10 put 28 of 38 like pairs (74%) in the measured order, where the mark was 75% and chance gives 50%. Those cases rest on seven slabs, and no other ligand or sort of surface was tested. With two or more ligands on the atom, one search alone can miss a far lower form. "], "members": [{"member": "1", "note": "[surface] + CH₄ → [vacancy] + ZrF₃(CH₃) + HF. It starts from a rebuilt surface, 0.06 eV below the prepared one in r²SCAN+rVV10, in which the Zr atom has 6 F as neighbours. HSE06-D3(BJ), rev-vdW-DF2 and above all RPBE put the prepared surface below the rebuilt one, which shifts their values wherever only one side is rebuilt.", "r²SCAN+rVV10": 4.49, "HSE06-D3(BJ)": 3.8, "rev-vdW-DF2": 3.54, "ωB97M-V": 4.45}, {"member": "2", "note": "[surface] + 2 CH₄ → [vacancy] + ZrF₂(CH₃)₂ + 2 HF. It starts from a rebuilt surface, 0.06 eV below the prepared one in r²SCAN+rVV10, in which the Zr atom has 6 F as neighbours. HSE06-D3(BJ), rev-vdW-DF2 and above all RPBE put the prepared surface below the rebuilt one, which shifts their values wherever only one side is rebuilt.", "r²SCAN+rVV10": 6.97, "HSE06-D3(BJ)": 6.16, "rev-vdW-DF2": 5.98, "ωB97M-V": 6.88}, {"member": "3", "note": "[surface] + 3 CH₄ → [vacancy] + ZrF(CH₃)₃ + 3 HF. It starts from a rebuilt surface, 0.06 eV below the prepared one in r²SCAN+rVV10, in which the Zr atom has 6 F as neighbours. HSE06-D3(BJ), rev-vdW-DF2 and above all RPBE put the prepared surface below the rebuilt one, which shifts their values wherever only one side is rebuilt.", "r²SCAN+rVV10": 9.53, "HSE06-D3(BJ)": 8.6, "rev-vdW-DF2": 8.5, "ωB97M-V": 9.4}, {"member": "4", "note": "[surface] + 4 CH₄ → [vacancy] + Zr(CH₃)₄ + 4 HF. It starts from a rebuilt surface, 0.06 eV below the prepared one in r²SCAN+rVV10, in which the Zr atom has 6 F as neighbours. HSE06-D3(BJ), rev-vdW-DF2 and above all RPBE put the prepared surface below the rebuilt one, which shifts their values wherever only one side is rebuilt.", "r²SCAN+rVV10": 12.11, "HSE06-D3(BJ)": 11.06, "rev-vdW-DF2": 11.03, "RPBE": 8.9, "ωB97M-V": 11.95}]}, {"quantity": "the energy of the whole removal from the bulk crystal, in eV", "methods_and_checks": ["A model of a step in thermal atomic layer etching. Materials and reagents are varied systematically, so this pair needn't be a known or workable etch. Each value is the energy of its equation's right side less the left, so a large positive one is a very unfavourable step. What isn't in square brackets is a gas. Each gas is the one written molecule, though some would condense or form dimers, as those of Al and Ga do strongly. Plane-wave PAW DFT, with no zero-point terms. Learned potentials proposed the structures, r²SCAN+rVV10 converged them, and any other method is a single point on those. RPBE has no dispersion term, so can put a state that dispersion binds, as it does a large adsorbed molecule, far too high. This sort missed our check against the temperatures at which chlorosilanes and TiCl₄ begin to etch fluoride powders, which tests only an order. Over 17 cases, the energy of an atom's whole removal from one flat face in r²SCAN+rVV10 put 28 of 38 like pairs (74%) in the measured order, where the mark was 75% and chance gives 50%. Those cases rest on seven slabs, and no other ligand or sort of surface was tested. With two or more ligands on the atom, one search alone can miss a far lower form. "], "members": [{"member": "1", "note": "[Zr's share of the crystal] + CH₄ → ZrF₃(CH₃) + HF.", "r²SCAN+rVV10": 4.98, "HSE06-D3(BJ)": 4.55, "rev-vdW-DF2": 4.22, "RPBE": 2.7, "ωB97M-V": 4.95}, {"member": "2", "note": "[Zr's share of the crystal] + 2 CH₄ → ZrF₂(CH₃)₂ + 2 HF.", "r²SCAN+rVV10": 7.46, "HSE06-D3(BJ)": 6.91, "rev-vdW-DF2": 6.66, "RPBE": 5.12, "ωB97M-V": 7.38}, {"member": "3", "note": "[Zr's share of the crystal] + 3 CH₄ → ZrF(CH₃)₃ + 3 HF.", "r²SCAN+rVV10": 10.03, "HSE06-D3(BJ)": 9.35, "rev-vdW-DF2": 9.18, "RPBE": 7.63, "ωB97M-V": 9.9}, {"member": "4", "note": "[Zr's share of the crystal] + 4 CH₄ → Zr(CH₃)₄ + 4 HF.", "r²SCAN+rVV10": 12.6, "HSE06-D3(BJ)": 11.81, "rev-vdW-DF2": 11.71, "RPBE": 10.15, "ωB97M-V": 12.45}], "agreement": {"margin": 0.03, "all methods but RPBE": {"on_each_member's_sign": {"agree": 4, "disagree": 0}, "on_each_pair's_order": {"agree": 6, "disagree": 0}}, "all methods": {"on_each_member's_sign": {"agree": 4, "disagree": 0}, "on_each_pair's_order": {"agree": 6, "disagree": 0}}, "HSE06-D3(BJ) against r²SCAN+rVV10": {"on_each_member's_sign": {"agree": 4, "disagree": 0}, "on_each_pair's_order": {"agree": 6, "disagree": 0}, "mean_difference": -0.612, "mean_absolute_difference_as_percent_of_the_mean_size": 7.0, "mean_absolute_difference_in_changes_between_members_as_percent_of_their_mean_size": 4.8}, "rev-vdW-DF2 against r²SCAN+rVV10": {"on_each_member's_sign": {"agree": 4, "disagree": 0}, "on_each_pair's_order": {"agree": 6, "disagree": 0}, "mean_difference": -0.825, "mean_absolute_difference_as_percent_of_the_mean_size": 9.4, "mean_absolute_difference_in_changes_between_members_as_percent_of_their_mean_size": 1.7}, "ωB97M-V against r²SCAN+rVV10": {"on_each_member's_sign": {"agree": 4, "disagree": 0}, "on_each_pair's_order": {"agree": 6, "disagree": 0}, "mean_difference": -0.0975, "mean_absolute_difference_as_percent_of_the_mean_size": 1.1, "mean_absolute_difference_in_changes_between_members_as_percent_of_their_mean_size": 1.6}, "RPBE against r²SCAN+rVV10": {"on_each_member's_sign": {"agree": 4, "disagree": 0}, "on_each_pair's_order": {"agree": 6, "disagree": 0}, "mean_difference": -2.37, "mean_absolute_difference_as_percent_of_the_mean_size": 27.0, "mean_absolute_difference_in_changes_between_members_as_percent_of_their_mean_size": 2.2}}}, {"quantity": "the energy to take up the last ligand from another reagent, in eV", "methods_and_checks": ["A model of a step in thermal atomic layer etching. Materials and reagents are varied systematically, so this pair needn't be a known or workable etch. Each value is the energy of its equation's right side less the left, so a large positive one is a very unfavourable step. What isn't in square brackets is a gas. Each gas is the one written molecule, though some would condense or form dimers, as those of Al and Ga do strongly. Plane-wave PAW DFT, with no zero-point terms. Learned potentials proposed the structures, r²SCAN+rVV10 converged them, and any other method is a single point on those. RPBE has no dispersion term, so can put a state that dispersion binds, as it does a large adsorbed molecule, far too high. This sort missed our check against the temperatures at which chlorosilanes and TiCl₄ begin to etch fluoride powders, which tests only an order. Over 17 cases, the energy of an atom's whole removal from one flat face in r²SCAN+rVV10 put 28 of 38 like pairs (74%) in the measured order, where the mark was 75% and chance gives 50%. Those cases rest on seven slabs, and no other ligand or sort of surface was tested. With two or more ligands on the atom, one search alone can miss a far lower form. "], "members": [{"member": "1", "note": "[surface] + Al(CH₃)₃ → [Zr with 1 CH₃] + AlF(CH₃)₂. It starts from a rebuilt surface, 0.06 eV below the prepared one in r²SCAN+rVV10, in which the Zr atom has 6 F as neighbours. HSE06-D3(BJ), rev-vdW-DF2 and above all RPBE put the prepared surface below the rebuilt one, which shifts their values wherever only one side is rebuilt.", "r²SCAN+rVV10": 0.3, "ωB97M-V": 0.34}, {"member": "2", "note": "[Zr with 1 CH₃] + Al(CH₃)₃ → [Zr with 2 CH₃] + AlF(CH₃)₂. It starts from a rebuilt surface, 0.06 eV below the prepared one in r²SCAN+rVV10, in which the Zr atom has 6 F as neighbours. HSE06-D3(BJ), rev-vdW-DF2 and above all RPBE put the prepared surface below the rebuilt one, which shifts their values wherever only one side is rebuilt. With 2 CH₃, a form with a ligand on a neighbouring atom may lie lower.", "r²SCAN+rVV10": 0.25, "rev-vdW-DF2": 0.4, "ωB97M-V": 0.23}, {"member": "3", "note": "[Zr with 2 CH₃] + Al(CH₃)₃ → [Zr with 3 CH₃] + AlF(CH₃)₂. It starts from a rebuilt surface, 0.06 eV below the prepared one in r²SCAN+rVV10, in which the Zr atom has 6 F as neighbours. HSE06-D3(BJ), rev-vdW-DF2 and above all RPBE put the prepared surface below the rebuilt one, which shifts their values wherever only one side is rebuilt. With 2 CH₃, a form with a ligand on a neighbouring atom may lie lower. With 3 CH₃, a form with a ligand on a neighbouring atom may lie lower.", "r²SCAN+rVV10": 0.73, "HSE06-D3(BJ)": 0.34, "rev-vdW-DF2": 0.37, "RPBE": -0.56, "ωB97M-V": 0.76}, {"member": "4", "note": "[Zr with 3 CH₃] + Al(CH₃)₃ → [Zr with 4 CH₃] + AlF(CH₃)₂. It starts from a rebuilt surface, 0.06 eV below the prepared one in r²SCAN+rVV10, in which the Zr atom has 6 F as neighbours. HSE06-D3(BJ), rev-vdW-DF2 and above all RPBE put the prepared surface below the rebuilt one, which shifts their values wherever only one side is rebuilt. With 3 CH₃, a form with a ligand on a neighbouring atom may lie lower. With 4 CH₃, a form with a ligand on a neighbouring atom may lie lower. With 4 CH₃, the Zr atom has moved 2.1 Å from its place in the rebuilt surface.", "HSE06-D3(BJ)": 0.74, "rev-vdW-DF2": 0.74, "ωB97M-V": 0.69}]}, {"quantity": "the energy of the whole removal from this site by that reagent, in eV", "methods_and_checks": ["A model of a step in thermal atomic layer etching. Materials and reagents are varied systematically, so this pair needn't be a known or workable etch. Each value is the energy of its equation's right side less the left, so a large positive one is a very unfavourable step. What isn't in square brackets is a gas. Each gas is the one written molecule, though some would condense or form dimers, as those of Al and Ga do strongly. Plane-wave PAW DFT, with no zero-point terms. Learned potentials proposed the structures, r²SCAN+rVV10 converged them, and any other method is a single point on those. RPBE has no dispersion term, so can put a state that dispersion binds, as it does a large adsorbed molecule, far too high. This sort missed our check against the temperatures at which chlorosilanes and TiCl₄ begin to etch fluoride powders, which tests only an order. Over 17 cases, the energy of an atom's whole removal from one flat face in r²SCAN+rVV10 put 28 of 38 like pairs (74%) in the measured order, where the mark was 75% and chance gives 50%. Those cases rest on seven slabs, and no other ligand or sort of surface was tested. With two or more ligands on the atom, one search alone can miss a far lower form. "], "members": [{"member": "1", "note": "[surface] + Al(CH₃)₃ → [vacancy] + ZrF₃(CH₃) + AlF(CH₃)₂. It starts from a rebuilt surface, 0.06 eV below the prepared one in r²SCAN+rVV10, in which the Zr atom has 6 F as neighbours. HSE06-D3(BJ), rev-vdW-DF2 and above all RPBE put the prepared surface below the rebuilt one, which shifts their values wherever only one side is rebuilt.", "r²SCAN+rVV10": 2.31, "HSE06-D3(BJ)": 1.76, "rev-vdW-DF2": 1.44, "ωB97M-V": 2.33}, {"member": "2", "note": "[surface] + 2 Al(CH₃)₃ → [vacancy] + ZrF₂(CH₃)₂ + 2 AlF(CH₃)₂. It starts from a rebuilt surface, 0.06 eV below the prepared one in r²SCAN+rVV10, in which the Zr atom has 6 F as neighbours. HSE06-D3(BJ), rev-vdW-DF2 and above all RPBE put the prepared surface below the rebuilt one, which shifts their values wherever only one side is rebuilt.", "r²SCAN+rVV10": 2.63, "HSE06-D3(BJ)": 2.08, "rev-vdW-DF2": 1.78, "ωB97M-V": 2.65}, {"member": "3", "note": "[surface] + 3 Al(CH₃)₃ → [vacancy] + ZrF(CH₃)₃ + 3 AlF(CH₃)₂. It starts from a rebuilt surface, 0.06 eV below the prepared one in r²SCAN+rVV10, in which the Zr atom has 6 F as neighbours. HSE06-D3(BJ), rev-vdW-DF2 and above all RPBE put the prepared surface below the rebuilt one, which shifts their values wherever only one side is rebuilt.", "r²SCAN+rVV10": 3.02, "HSE06-D3(BJ)": 2.49, "rev-vdW-DF2": 2.19, "RPBE": 0.2, "ωB97M-V": 3.05}, {"member": "4", "note": "[surface] + 4 Al(CH₃)₃ → [vacancy] + Zr(CH₃)₄ + 4 AlF(CH₃)₂. It starts from a rebuilt surface, 0.06 eV below the prepared one in r²SCAN+rVV10, in which the Zr atom has 6 F as neighbours. HSE06-D3(BJ), rev-vdW-DF2 and above all RPBE put the prepared surface below the rebuilt one, which shifts their values wherever only one side is rebuilt.", "r²SCAN+rVV10": 3.43, "HSE06-D3(BJ)": 2.9, "rev-vdW-DF2": 2.62, "ωB97M-V": 3.49}]}]}